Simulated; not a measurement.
{"formula": "Ag2S", "space_group": "Cmcm", "property": "spin–orbit splittings at the band edges", "method": {"name": "r²SCAN with spin–orbit coupling", "program": "dft", "known_error": "In our tests on 11 semiconductors with no atom heavier than tellurium, r²SCAN's split-off energies were typically 5% under the measured ones (in Carrier and Wei, arXiv:cond-mat/0403409), while its gaps are usually too narrow, and its spin splittings have had only one test against measurement (Sakano et al., arXiv:1205.3005)."}, "notes": ["The bands, and so the gap, were made self-consistent with spin–orbit coupling, with no atom moved.", "The crystal has an inversion, which with time reversal keeps every level twofold, so no band's spins are split.", "Coordinates of k are in the reciprocal axes of the conventional cell.", "The remaining notes are on the crystal's structure and ground state.", "r²SCAN puts Cu's and Ag's filled d levels too high, so such a compound's gap is typically 0.6 to 1.1 eV too narrow, and can close."], "caution": "The crystal's structure or ground state is in some doubt; see the notes after the results.", "structure": {"cell": {"a": 4.761, "b": 6.962, "c": 7.379}, "sites": [["Ag", "4a", 0, 0, 0], ["Ag", "4c", 0, 0.3869, 0.25], ["S", "4c", 0, 0.775, 0.25]], "relaxed_in": "r²SCAN", "starting_structure": "a calculated one from the Materials Project"}, "values": {"r²SCAN_gap_without_the_coupling_eV": 1.49, "r²SCAN_gap_with_the_coupling_eV": 1.48, "valence_top_at": "zone-boundary point k = (0.5, 0.5, 0)", "conduction_bottom_at": "near k = (0, 0.08, 0)", "valence_spin_splitting_meV": 0, "valence_spin_splitting_coefficient_α_eV_Å": 0, "conduction_spin_splitting_meV": 0, "conduction_spin_splitting_coefficient_α_eV_Å": 0}, "measured": ["Measured on Ag2S (P21/c): band gap 1.0 eV (300 K).", "Measured on Ag2S (monoclinic, P21/c): band gap 1.0 eV.", "Measured on Ag2S (P21/c): band gap 1.03 eV."], "ground_state": {"method": "r²SCAN", "program": "dft", "energy_above_hull_meV_per_atom": 0, "magnetic_order": "none"}, "notes_on_the_results": {"notes": ["Without the coupling, neither edge is a threefold level that lies clear of the other bands, so no split-off energy is given.", "The remaining notes are on the crystal's structure and ground state.", "The crystal's relaxation began in space group P2_1/c with 12 atoms in the primitive cell, and ended within 0.03 Å of the higher symmetry of space group Cmcm.", "Only estimates put some other structures of this formula higher, so one may still be lower. They rest partly on a stored DFT result in the DFT code's r²SCAN+rVV10, shifted by a fit to the scale of the DFT code's r²SCAN, and partly on a structure that a learned potential relaxed, and DFT didn't."]}, "run_times": {"this_property": ["r²SCAN+SOC single point with band energies (6 atoms, 96 k-points, with a search for the band edges over many further k-points): 9 s on 16 vCPUs (AMD EPYC)."]}}